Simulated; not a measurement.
{"series": "Ions by the loss of Et from MEt3Cl, in the gas", "what_changes": "the central atom, M", "about": "These values are gathered from the members' own records, and the series may have further members that aren't given here. A pair of members is compared in the methods that have both. The methods disagree on it if two put it in opposite orders, each by more than any stated margin, and it's otherwise too close to tell if one is within that margin. Signs are counted likewise. A percentage is null where the mean size is within the margin. Agreement between methods doesn't show that they're right.", "quantities": [{"quantity": "the threshold at 0 K of dissociative attachment, with the electron on what is lost, in eV", "methods_and_checks": ["A threshold is the least energy that an electron has to bring for the parts at rest, with no barrier or resonance calculated, and a negative one means that the step gives out energy. Single points in PySCF, in a triple-zeta basis with diffuse functions (quadruple zeta for CCSD(T)), on ωB97X-D3(BJ) structures, with a shared spin–orbit shift and, unless the value is vertical, zero-point energy. A member may never have been made. Each ion has the lowest form that any start reached. Other isomers weren't searched for, and may lie lower. Thresholds of attachment aren't checked against measurements."], "members": [{"member": "e⁻ + SiEt3Cl → SiEt2Cl + C2H5⁻", "ωB97M-V": 4.11, "PBE0-D3(BJ)": 4.0, "r²SCAN-D4": 3.87, "B2GP-PLYP-D3(BJ)": 4.05, "CCSD(T)": 4.04}, {"member": "e⁻ + GeEt3Cl → GeEt2Cl + C2H5⁻", "ωB97M-V": 3.49, "PBE0-D3(BJ)": 3.51, "r²SCAN-D4": 3.37, "B2GP-PLYP-D3(BJ)": 3.57}, {"member": "e⁻ + SnEt3Cl → SnEt2Cl + C2H5⁻", "ωB97M-V": 2.99, "PBE0-D3(BJ)": 3.0, "r²SCAN-D4": 2.84, "B2GP-PLYP-D3(BJ)": 3.05}], "agreement": {"margin": 0.05, "all methods": {"on_each_member's_sign": {"agree": 3, "disagree": 0}, "on_each_pair's_order": {"agree": 3, "disagree": 0}}, "PBE0-D3(BJ) against ωB97M-V": {"on_each_member's_sign": {"agree": 3, "disagree": 0}, "on_each_pair's_order": {"agree": 3, "disagree": 0}, "mean_difference": -0.0267, "mean_absolute_difference_as_percent_of_the_mean_size": 1.3, "mean_absolute_difference_in_changes_between_members_as_percent_of_their_mean_size": 11.6}, "r²SCAN-D4 against ωB97M-V": {"on_each_member's_sign": {"agree": 3, "disagree": 0}, "on_each_pair's_order": {"agree": 3, "disagree": 0}, "mean_difference": -0.17, "mean_absolute_difference_as_percent_of_the_mean_size": 4.8, "mean_absolute_difference_in_changes_between_members_as_percent_of_their_mean_size": 10.7}, "B2GP-PLYP-D3(BJ) against ωB97M-V": {"on_each_member's_sign": {"agree": 3, "disagree": 0}, "on_each_pair's_order": {"agree": 3, "disagree": 0}, "mean_difference": 0.0267, "mean_absolute_difference_as_percent_of_the_mean_size": 1.9, "mean_absolute_difference_in_changes_between_members_as_percent_of_their_mean_size": 12.5}}}, {"quantity": "the threshold at 0 K of dissociative ionisation, in eV", "methods_and_checks": ["A threshold is the least energy that an electron has to bring for the parts at rest, with no barrier or resonance calculated, and a negative one means that the step gives out energy. Single points in PySCF, in a triple-zeta basis with diffuse functions (quadruple zeta for CCSD(T)), on ωB97X-D3(BJ) structures, with a shared spin–orbit shift and, unless the value is vertical, zero-point energy. A member may never have been made. Each ion has the lowest form that any start reached. Other isomers weren't searched for, and may lie lower. The check that follows covers only the members that are marked as within it. On 16 measured thresholds of dissociative ionisation (of halomethanes, three hydrides and three carbonyls), ωB97M-V is off by a mean of 0.25 eV (2.1%), which passes the limit of 3% that was set beforehand, as do its trends."], "members": [{"member": "e⁻ + SiEt3Cl → SiEt2Cl⁺ + C2H5 + 2 e⁻", "ωB97M-V": 10.26, "PBE0-D3(BJ)": 10.17, "r²SCAN-D4": 10.04, "B2GP-PLYP-D3(BJ)": 10.21, "CCSD(T)": 10.38}, {"member": "e⁻ + SnEt3Cl → SnEt2Cl⁺ + C2H5 + 2 e⁻", "ωB97M-V": 9.5, "PBE0-D3(BJ)": 9.34, "r²SCAN-D4": 9.2, "B2GP-PLYP-D3(BJ)": 9.43}], "agreement": {"margin": 0.05, "all methods": {"on_each_member's_sign": {"agree": 2, "disagree": 0}, "on_each_pair's_order": {"agree": 1, "disagree": 0}}, "PBE0-D3(BJ) against ωB97M-V": {"on_each_member's_sign": {"agree": 2, "disagree": 0}, "on_each_pair's_order": {"agree": 1, "disagree": 0}, "mean_difference": -0.125, "mean_absolute_difference_as_percent_of_the_mean_size": 1.3, "mean_absolute_difference_in_changes_between_members_as_percent_of_their_mean_size": 9.2}, "r²SCAN-D4 against ωB97M-V": {"on_each_member's_sign": {"agree": 2, "disagree": 0}, "on_each_pair's_order": {"agree": 1, "disagree": 0}, "mean_difference": -0.26, "mean_absolute_difference_as_percent_of_the_mean_size": 2.6, "mean_absolute_difference_in_changes_between_members_as_percent_of_their_mean_size": 10.5}, "B2GP-PLYP-D3(BJ) against ωB97M-V": {"on_each_member's_sign": {"agree": 2, "disagree": 0}, "on_each_pair's_order": {"agree": 1, "disagree": 0}, "mean_difference": -0.06, "mean_absolute_difference_as_percent_of_the_mean_size": 0.6, "mean_absolute_difference_in_changes_between_members_as_percent_of_their_mean_size": 2.6}}}, {"quantity": "the threshold at 0 K of dissociative attachment, with the electron on what remains, in eV", "methods_and_checks": ["A threshold is the least energy that an electron has to bring for the parts at rest, with no barrier or resonance calculated, and a negative one means that the step gives out energy. Single points in PySCF, in a triple-zeta basis with diffuse functions (quadruple zeta for CCSD(T)), on ωB97X-D3(BJ) structures, with a shared spin–orbit shift and, unless the value is vertical, zero-point energy. A member may never have been made. Each ion has the lowest form that any start reached. Other isomers weren't searched for, and may lie lower. Thresholds of attachment aren't checked against measurements."], "members": [{"member": "e⁻ + SiEt3Cl → SiEt2Cl⁻ + C2H5", "ωB97M-V": 2.18, "PBE0-D3(BJ)": 2.16, "r²SCAN-D4": 2.01, "B2GP-PLYP-D3(BJ)": 2.19, "CCSD(T)": 2.17}, {"member": "e⁻ + SnEt3Cl → SnEt2Cl⁻ + C2H5", "ωB97M-V": 0.44, "PBE0-D3(BJ)": 0.44, "r²SCAN-D4": 0.21, "B2GP-PLYP-D3(BJ)": 0.42}], "agreement": {"margin": 0.05, "all methods": {"on_each_member's_sign": {"agree": 2, "disagree": 0}, "on_each_pair's_order": {"agree": 1, "disagree": 0}}, "PBE0-D3(BJ) against ωB97M-V": {"on_each_member's_sign": {"agree": 2, "disagree": 0}, "on_each_pair's_order": {"agree": 1, "disagree": 0}, "mean_difference": -0.01, "mean_absolute_difference_as_percent_of_the_mean_size": 0.8, "mean_absolute_difference_in_changes_between_members_as_percent_of_their_mean_size": 1.1}, "r²SCAN-D4 against ωB97M-V": {"on_each_member's_sign": {"agree": 2, "disagree": 0}, "on_each_pair's_order": {"agree": 1, "disagree": 0}, "mean_difference": -0.2, "mean_absolute_difference_as_percent_of_the_mean_size": 15.3, "mean_absolute_difference_in_changes_between_members_as_percent_of_their_mean_size": 3.4}, "B2GP-PLYP-D3(BJ) against ωB97M-V": {"on_each_member's_sign": {"agree": 2, "disagree": 0}, "on_each_pair's_order": {"agree": 1, "disagree": 0}, "mean_difference": -0.005, "mean_absolute_difference_as_percent_of_the_mean_size": 1.1, "mean_absolute_difference_in_changes_between_members_as_percent_of_their_mean_size": 1.7}}}]}